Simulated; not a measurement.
{"formula": "Zr3CoAs2", "space_group": "Pnma", "property": "orbital make-up of the electronic states", "method": {"name": "r²SCAN, with Löwdin's projections of the states", "program": "our DFT code", "known_error": "In our tests on 61 crystals, our DFT code and VASP agreed within 0.05 eV on a centre and 1 point on a share nine times in ten, but another choice of orbitals often changes a share by 10 to 60% of itself, and typically moves a centre by 0.1 eV, or by 0.3 for an early metal's d and 0.7 for a metal's p."}, "notes": ["Our DFT code projects the states on free atoms' orbitals, made orthogonal by Löwdin's method, and our own script averages over energy, so counts and shares are approximate.", "A shell's centre is the mean energy of the middle 80% of its filled states, over all its element's atoms, and its marks are the means around their 10% and 90% points. Its count includes its share of the bonds, so a formally empty shell has one too.", "Energies are from the Fermi level, and states are counted down to −12 eV, or −17 for Zr 4d, As 4s and As 4p. A shell may have gaps between its marks, so its centre is a mean and needn't be a level. Weight in a distant band can pull a mark far out, and the centre too.", "Densities of states are of both spins, and are converged to about 5%, except beside narrow peaks and in dips. Those at the Fermi level are averaged over about 0.1 eV, so beside a steep edge they take in its tail.", "The rest of the states lies in shells that aren't named, such as most elements' outer s, or in no orbital, as between the atoms. Most metals' empty p shells aren't projected on, so their neighbours' counts and shares take in part of that weight.", "The remaining notes are on the crystal's structure and ground state.", "r²SCAN puts the magnetic metals Cr, Fe and Co too low in energy beside many of their compounds, so one that has been made can seem unstable, most of all where that element is among its competing phases.", "r²SCAN can give a metal moments that are too large, or that the real one lacks, and can choose the wrong order."], "structure": {"cell": {"a": 10.776, "b": 3.793, "c": 10.554}, "sites": [["Zr", "4c", 0.0506, 0.25, 0.1209], ["Zr", "4c", 0.2188, 0.25, 0.7923], ["Zr", "4c", 0.3808, 0.25, 0.0592], ["Co", "4c", 0.1289, 0.25, 0.3721], ["As", "4c", 0.3101, 0.25, 0.4984], ["As", "4c", 0.4818, 0.25, 0.8087]], "relaxed_in": "r²SCAN", "starting_structure": "a calculated one from the Alexandria database"}, "values": {"filled_shells": {"Zr 4d": {"electrons_per_atom": 3.2, "centre_eV": -2.38, "lower_mark_eV": -6.5, "upper_mark_eV": -0.4}, "Co 3d": {"electrons_per_atom": 7.9, "centre_eV": -2.12, "lower_mark_eV": -4.1, "upper_mark_eV": -0.8}, "As 4s": {"electrons_per_atom": 1.5, "centre_eV": -12.19, "lower_mark_eV": -12.8, "upper_mark_eV": -10.4}, "As 4p": {"electrons_per_atom": 3.8, "centre_eV": -4.38, "lower_mark_eV": -5.9, "upper_mark_eV": -2.2}}, "states_at_the_fermi_level_per_eV_per_atom": 0.53, "mean_states_per_eV_per_atom_in_ranges_from_the_fermi_level": {"−1.5 to 0 eV": 0.74, "−0.3 to 0 eV": 0.55, "0 to 0.3 eV": 0.54, "0 to 1.5 eV": 0.57}, "shares_at_the_fermi_level_percent": {"Zr 4d": 63, "Co 3d": 25, "As 4p": 5, "the rest": 7}, "states_at_the_fermi_level_per_eV_per_atom_of_its_element": {"Zr 4d": 0.67, "Co 3d": 0.78, "As 4s": 0.007, "As 4p": 0.076}}, "ground_state": {"method": "r²SCAN", "program": "our DFT code", "energy_above_hull_meV_per_atom": 38, "magnetic_order": "antiferromagnetic"}, "notes_on_the_results": {"notes": ["Within 1.5 eV of the Fermi level the density of states, per eV and atom and averaged over about 0.1 eV, is highest (0.98) at the lower end of that range. Within 1.5 eV of the Fermi level it is lowest (0.46) at +0.90 eV."]}, "run_times": {"this_property": ["Our DFT code, r²SCAN single point with density of states (48 atoms, 80 k-points, 378-point k-mesh for the density of states, spin-polarised): 19 min on 16 vCPUs (Intel Xeon)."]}}